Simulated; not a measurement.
{"formula": "Nd2Te3", "space_group": "Pnma", "property": "relaxed structure and ground state", "method": {"name": "rVV10", "program": "VASP 6.6.1", "in_general": "The crystal is relaxed with density functional theory in VASP, a plane-wave PAW code, using rVV10, a nonlocal van der Waals functional, with spin. DFT starts from a learned potential's guess (PET-MAD or PET-OMat) where that lies near the starting structure, and from the starting structure too where the guess goes far. A few collinear magnetic orders are tried wherever a moment survives, and the relaxation keeps the starting symmetry unless such an order lowers it. All this is at 0 K, for perfectly ordered crystals, without zero-point energy, spin–orbit coupling or a Hubbard U. VASP gives the energies, forces and stresses, and our own optimiser moves the atoms and the cell, with the stress corrected for the finite cutoff.", "caveats": ["Holding 4f in the core can leave false steps in formation energy against La and Lu, which keep it in the valence. We haven't measured them in rVV10. A frozen 4f shell overstates the lanthanides' contraction. In our r²SCAN tests against measured cells, insulators' volumes were typically 2% too large with Pr or Nd and 1 to 2% too small with Dy to Tm, against 0.5% too large with Y, La or Lu.", "Our PAW files hold the 4f electrons of Nd in the core, as those of a trivalent ion, so its 4f moments and levels are left out unless a method treats that shell by name."]}, "notes": ["Nd is calculated as trivalent, with its 4f electrons held in the core, so their moment and levels are left out.", "Holding 4f in the core can leave false steps in formation energy against La and Lu, which keep it in the valence. We haven't measured them in rVV10. A frozen 4f shell overstates the lanthanides' contraction. In our r²SCAN tests against measured cells, insulators' volumes were typically 2% too large with Pr or Nd and 1 to 2% too small with Dy to Tm, against 0.5% too large with Y, La or Lu."], "values": {"volume_Å3_per_atom": 33.84, "density_g_per_cm3": 6.59, "formation_energy_eV_per_atom": -1.434, "band_gap_eV": 0.0, "magnetic_order_without_4f_moments": "none"}, "structure": {"cell": {"a": 12.472, "b": 4.468, "c": 12.144}, "sites": [["Nd", "4c", 0.0168, 0.25, 0.1877], ["Nd", "4c", 0.1963, 0.25, 0.4979], ["Te", "4c", 0.1192, 0.25, 0.9426], ["Te", "4c", 0.2745, 0.25, 0.1983], ["Te", "4c", 0.4573, 0.25, 0.8767]], "relaxed_in": "rVV10", "starting_structure": "a measured one from the Crystallography Open Database", "before_relaxation": {"space_group": "Pnma", "cell": {"a": 12.186, "b": 4.387, "c": 11.869}, "sites": [["Nd", "4c", 0.0153, 0.25, 0.1876], ["Nd", "4c", 0.196, 0.25, 0.4993], ["Te", "4c", 0.1196, 0.25, 0.9431], ["Te", "4c", 0.274, 0.25, 0.2], ["Te", "4c", 0.4562, 0.25, 0.8764]]}}, "measured": ["Measured at 153 K: a = 12.186 Å, b = 4.387 Å and c = 11.869 Å (Ijjaali and Ibers, Acta Crystallographica C, 2002; COD 2012921). The relaxed volume is 6.7% larger. In the measured cell, the relaxed fractional coordinates put every atom within 0.03 Å of its measured place."], "notes_on_the_results": {"notes": ["Relaxed Nd₂Te₃: space group Pnma, 20 atoms in the primitive cell, 33.84 Å³ per atom, 6.59 g/cm³", "Neighbours: Nd1 has 7 Te (5 at 3.22, 1 at 3.24 and 1 at 3.32 Å). Nd2 has 8 Te (7 at 3.28 to 3.35 and 1 at 3.77 Å). Te1 has 5 Nd (2 at 3.22, 1 at 3.24 and 2 at 3.28 Å). Te2 has 5 Nd (1 at 3.22, 3 at 3.32 and 1 at 3.77 Å). Te3 has 5 Nd (2 at 3.22, 2 at 3.29 and 1 at 3.35 Å).", "Formation energy: −1.434 eV per atom, from double hcp Nd (space group P6_3/mmc) and trigonal Te (space group P3_121).", "Magnetism: no moments. No lower state came from starting with parallel spins. Nd's 4f moment is left out, since its 4f electrons are held in the core.", "Band gap (rVV10): none, or under 0.05 eV, as the valence and conduction bands touch or nearly do. They are at most 0.01 eV apart, and the search goes no further. The density of states at the Fermi level, averaged over about 0.1 eV, is 0.02 per eV per atom."]}, "run_times": {"this_calculation": ["The learned potential PET-OMat, first guess at the structure, which DFT may not use (20 atoms): 19 s on 4 vCPUs (Intel Xeon).", "VASP, rVV10 single point, 4 runs (20 atoms): from 71 s (8 k-points, spin-polarised, light settings) to 7.6 min (40 k-points, spin-polarised, light settings) on 32 vCPUs (AMD EPYC), summing to 13 min.", "The learned potential PET-OMat, finite-difference Hessian to precondition DFT's relaxation (20 atoms): 10 s on 4 vCPUs (Intel Xeon).", "VASP, rVV10 relaxation (20 atoms, 32 k-points, 3 steps): 5.6 min on 32 vCPUs (AMD EPYC).", "VASP, rVV10 single point with band energies (20 atoms, 84 k-points, bands at 212 k-points): 13 min on 32 vCPUs (AMD EPYC).", "Together these used 17 vCPU-hours."]}}